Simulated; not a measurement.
{"formula": "Ba2SrWO6", "space_group": "C2/m", "property": "surface energy and band edges", "of": {"face": "(1 1 -1)", "terminations": ["O, with 2 Ba at 0.25 Å beneath it as cut", "O, with SrWO2 at 0.31 Å beneath it as cut"]}, "method": {"name": "r²SCAN on a slab, with HSE06 for the band edges that are marked so", "program": "dft", "known_error": "In our tests on ten faces, ionisation energies were on average 0.4 eV off in HSE06 and 0.8 in r²SCAN, and up to 1.1 and 1.7 too low (MgO), and seven faces' affinities 0.3 and 0.4 eV off on average, and up to 0.9 and 1.2; the surface energy is untested."}, "notes": ["The band edges are the crystal's own, and leave out the face's states in the gap, which either side may hold.", "The cut breaks 16.3 Ba–O (2.69 to 3.26 Å), 2.7 Sr–O (2.43 Å) and 2.7 W–O (1.93 Å) bonds per nm², besides 5.4 Ba–O (3.38 to 3.48 Å) contacts, for the two new faces together.", "The slab's two sides differ, so its energy and stress are their means, and any pair of numbers is in the order of the terminations.", "The slab is bare and stoichiometric. A learned potential (PET-OMat) chose its cut and starting positions, from which r²SCAN relaxed it, with its middle held. A reconstruction may have been missed.", "The values leave out spin–orbit coupling.", "The remaining notes are on the crystal's structure and ground state.", "In a wide-gap oxide of Ti, V, Nb, Ta, Mo or W, the gap in r²SCAN is typically 0 to 15% below the measured edge of absorption, by our tests."], "values": {"mean_surface_energy_J_per_m2": 0.86, "ionisation_energy_eV": [4.3, 5.5], "electron_affinity_eV": [0.98, 2.18], "ionisation_energy_hse06_eV": [4.97, 6.2], "electron_affinity_hse06_eV": [0.65, 1.88], "filled_surface_states_above_valence_top_eV": 0.46, "mean_tensile_surface_stress_averaged_over_directions_N_per_m": 1.0, "outer_atoms_move_out_from_slab_middle_A": [{"O": -0.04}, {"O": 0.36}]}, "structure": {"cell": {"a": 10.444, "b": 6.036, "c": 6.138, "beta": 125.03}, "sites": [["Ba", "4i", 0.2477, 0, 0.7409], ["Sr", "2a", 0, 0, 0], ["W", "2d", 0, 0.5, 0.5], ["O", "4i", 0.2815, 0, 0.2089], ["O", "8j", 0.0404, 0.2749, 0.3233]], "relaxed_in": "r²SCAN", "starting_structure": "a calculated one from the Materials Project", "slab": {"atoms": 50, "thickness_A": 21.5, "surface_cell": {"a": 6.03, "b": 6.1, "gamma": 90.4}}}, "ground_state": {"method": "r²SCAN", "program": "dft", "energy_above_hull_meV_per_atom": 0, "magnetic_order": "none"}, "run_times": {"this_property": ["The learned potential PET-OMat, first guess at the structure, which DFT may not use (10 atoms): 8 s on 4 vCPUs (Intel Xeon).", "The learned potential PET-OMat, screening and relaxations of candidate slabs, 3 runs (at most 128 atoms): from 2.0 min (1 face) to 7.4 min (12 faces) on 16 vCPUs (Intel Xeon), summing to 12 min.", "r²SCAN single point, 5 runs (cell with vacuum): from 26 s (60 atoms, 8 k-points) to 44 s (80 atoms, 8 k-points) on 16 vCPUs (AMD EPYC), summing to 2.7 min.", "r²SCAN single point, 3 runs: from 17 s (20 atoms, 40 k-points) to 20 s (30 atoms, 4 k-points, cell with vacuum) on 4 vCPUs (AMD EPYC), summing to 55 s.", "r²SCAN single point, 2 runs: 17 s (10 atoms, 96 k-points) and 67 s (30 atoms, 16 k-points, cell with vacuum) on 4 vCPUs (Intel Xeon).", "r²SCAN relaxation in a fixed cell (30 atoms, 9 k-points, cell with vacuum, 8 steps): 1.8 min on 4 vCPUs (Intel Xeon).", "r²SCAN relaxation in a fixed cell, 4 runs (cell with vacuum): from 37 s (50 atoms, 9 k-points, 8 steps) to 79 s (60 atoms, 6 k-points, 16 steps) on 16 vCPUs (AMD EPYC), summing to 3.6 min.", "r²SCAN single point with band energies, 2 runs (cell with vacuum): 57 s (50 atoms, 16 k-points, bands at 20 k-points) and 70 s (80 atoms, 8 k-points, bands at 17 k-points) on 16 vCPUs (AMD EPYC).", "r²SCAN single point with band energies, 2 runs (10 atoms, bands at 1 k-point): 4 s (3×3×3 k-mesh) and 5 s (48 k-points) on 4 vCPUs (AMD EPYC).", "HSE06 single point with band energies (10 atoms, 3×3×3 k-mesh, bands at 5 k-points): 11 s on 16 vCPUs (AMD EPYC).", "HSE06 single point (30 atoms, 4 k-points, cell with vacuum): 27 s on 16 vCPUs (AMD EPYC).", "Together these used 6.0 vCPU-hours.", "These runs were for 3 cuts of its faces together."]}}